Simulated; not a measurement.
{"formula": "Y2In5Ge", "space_group": "Pmmm", "property": "orbital make-up of the electronic states", "method": {"name": "r²SCAN, with Löwdin's projections of the states", "program": "our DFT code", "known_error": "In our tests on 61 crystals, our DFT code and VASP agreed within 0.05 eV on a centre and 1 point on a share nine times in ten, but another choice of orbitals often changes a share by 10 to 60% of itself, and typically moves a centre by 0.1 eV, or by 0.3 for an early metal's d and 0.7 for a metal's p."}, "notes": ["Our DFT code projects the states on free atoms' orbitals, made orthogonal by Löwdin's method, and our own script averages over energy, so counts and shares are approximate.", "A shell's centre is the mean energy of the middle 80% of its filled states, over all its element's atoms, and its marks are the means around their 10% and 90% points. Its count includes its share of the bonds, so a formally empty shell has one too.", "Energies are from the Fermi level, and states are counted down to −17 eV. A shell may have gaps between its marks, so its centre is a mean and needn't be a level. Weight in a distant band can pull a mark far out, and the centre too.", "Densities of states are of both spins, and are converged to about 5%, except beside narrow peaks and in dips. Those at the Fermi level are averaged over about 0.1 eV, so beside a steep edge they take in its tail.", "The rest of the states lies in shells that aren't named, such as most elements' outer s, or in no orbital, as between the atoms. Most metals' empty p shells aren't projected on, so their neighbours' counts and shares take in part of that weight.", "The d shell of Y is wide enough to take in part of the neighbours' states, so its weight in the filled states and at the Fermi level can be too high.", "These states are calculated without spin–orbit coupling, which would split In 5p."], "values": {"filled_shells": {"Y 4d": {"electrons_per_atom": 2.3, "centre_eV": -2.44, "lower_mark_eV": -6.5, "upper_mark_eV": -0.5}, "In 5s": {"electrons_per_atom": 1.1, "centre_eV": -5.54, "lower_mark_eV": -8.7, "upper_mark_eV": -1.7}, "In 5p": {"electrons_per_atom": 1.9, "centre_eV": -3.27, "lower_mark_eV": -7.8, "upper_mark_eV": -0.7}, "Ge 4s": {"electrons_per_atom": 1.5, "centre_eV": -8.1, "lower_mark_eV": -10.0, "upper_mark_eV": -2.8}, "Ge 4p": {"electrons_per_atom": 2.6, "centre_eV": -2.86, "lower_mark_eV": -6.3, "upper_mark_eV": -1.0}}, "states_at_the_fermi_level_per_eV_per_atom": 0.37, "mean_states_per_eV_per_atom_in_ranges_from_the_fermi_level": {"−1.5 to 0 eV": 0.43, "−0.3 to 0 eV": 0.42, "0 to 0.3 eV": 0.41, "0 to 1.5 eV": 0.43}, "shares_at_the_fermi_level_percent": {"In 5p": 40, "Y 4d": 28, "In 5s": 16, "Ge 4p": 9, "Ge 4s": 2, "the rest": 4}, "states_at_the_fermi_level_per_eV_per_atom_of_its_element": {"Y 4d": 0.41, "In 5s": 0.096, "In 5p": 0.24, "Ge 4s": 0.065, "Ge 4p": 0.27}}, "structure": {"cell": {"a": 4.449, "b": 4.768, "c": 8.985}, "sites": [["Y", "2q", 0, 0, 0.2651], ["In", "1b", 0.5, 0, 0], ["In", "1e", 0, 0.5, 0], ["In", "1g", 0, 0.5, 0.5], ["In", "2t", 0.5, 0.5, 0.2541], ["Ge", "1d", 0.5, 0, 0.5]], "relaxed_in": "r²SCAN", "starting_structure": "a calculated one, made by putting other elements into a structure from the Materials Project or the Crystallography Open Database and relaxing it with the learned potential PET-OMat"}, "ground_state": {"method": "r²SCAN", "program": "our DFT code", "energy_above_hull_meV_per_atom": 29, "magnetic_order": "none"}, "notes_on_the_results": {"notes": ["Within 1.5 eV of the Fermi level the density of states, per eV and atom and averaged over about 0.1 eV, is highest (0.56) at the lower end of that range. Within 1.5 eV of the Fermi level it is lowest (0.36) at −0.05 eV."]}, "run_times": {"this_property": ["Our DFT code, r²SCAN single point with density of states (8 atoms, 256 k-points, 1,680-point k-mesh for the density of states): 42 s on 16 vCPUs (Intel Xeon)."]}}